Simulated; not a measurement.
{"formula": "ZnGeP2", "space_group": "I-42d", "property": "the phonon spectrum, its stability, and the vibrational entropy and zero-point energy", "method": {"name": "harmonic phonons, starting from the crystal as relaxed in r²SCAN", "program": "dft", "settings": {"functional": "r2SCAN"}, "run_in": "r²SCAN", "as_run": ["Harmonic phonons with r²SCAN, by frozen waves at 4 distinct wavevectors, interpolated by phonopy from a superlattice that is at least 10 Å across. The LO–TO splitting is from Born charges and ε∞ found by perturbation theory with r²SCAN."], "by_quantity": ["standard entropy: r²SCAN, harmonic, at 298 K", "heat capacity: r²SCAN, harmonic, at constant volume, at 298 K", "highest phonon at Γ without LO–TO splitting: r²SCAN, harmonic"], "in_general": "Force constants come from frozen waves, after relaxing the crystal again if the functional is another, and the LO–TO splitting from Born charges. Anharmonicity is left out, so a structure that heat keeps stable can have imaginary modes. Soft modes depend strongly on the cell, and therefore on the functional. Nine in ten simple crystals' entropies lie within 6% of measured ones (76 tests; CRC Handbook; Robie and Hemingway, 1995). The DFT code gives the forces and Born charges. Our own scripts find the force constants and frequencies at the calculated wavevectors. phonopy interpolates between them, and the scripts sum over its modes."}, "notes": ["Harmonic phonons with r²SCAN, by frozen waves at 4 distinct wavevectors, interpolated by phonopy from a superlattice that is at least 10 Å across. The LO–TO splitting is from Born charges and ε∞ found by perturbation theory with r²SCAN.", "Dispersion: every mode's frequency in cm⁻¹ along three lines from Γ, in the reciprocal axes of the conventional cell, up to the wave that doubles the primitive cell. A point with * is interpolated. At ζ = 0 the modes have the field of a long wave along that line."], "values": {"has_no_imaginary_phonon_by_r²SCAN": true, "lowest_optical_phonon_at_Γ_(negative_if_imaginary)_by_r²SCAN_in_cm⁻¹": 102, "highest_phonon_at_Γ_without_the_LO_shift_by_r²SCAN_in_cm⁻¹": 394, "lowest_phonon_among_the_waves_that_double_the_cell_(negative_if_imaginary)_by_r²SCAN_in_cm⁻¹": 80, "most_imaginary_phonon_(negative_or_0_if_there_is_none)_by_r²SCAN_in_cm⁻¹": 0, "top_of_the_phonon_spectrum_by_r²SCAN_in_cm⁻¹": 401, "mean_phonon_frequency_by_r²SCAN_in_cm⁻¹": 246, "ratio_of_the_lowest_phonon_gap's_upper_edge_to_its_lower_(1_if_there_is_no_gap)_by_r²SCAN": 1.25, "zero-point_energy_by_r²SCAN_in_meV_per_atom": 45.7, "vibrational_entropy_at_298_K_by_r²SCAN_in_J/(K·mol_of_atoms)": 26.1, "harmonic_heat_capacity_at_298_K_by_r²SCAN_in_J/(K·mol_of_atoms)": 21.8}, "structure": {"cell": {"a": 5.447, "c": 10.73}, "sites": [["Zn", "4a", 0, 0, 0], ["Ge", "4b", 0, 0, 0.5], ["P", "8d", 0.2542, 0.25, 0.125]], "relaxed_in": "r²SCAN", "starting_structure": "a measured one from the Crystallography Open Database"}, "notes_on_the_results": {"notes": ["Stability: no mode is imaginary at the wavevectors that were calculated, and the interpolation finds none between them, though it can miss a weak instability to a uniform strain.", "At Γ the optical modes are at 102 (×2), 124, 126, 146 (×2), 204 (×2), 245, 322, 326, 328 (×2), 339, 362 (×2), 363, 376 (×2), 384 and 394 cm⁻¹. That is without the field of a longitudinal wave, with which the highest is 401 cm⁻¹. No mode elsewhere is higher.", "On the zone's boundary, where a wave doubles the cell, the lowest mode at each point is 80 cm⁻¹ at q = (1/2, 1/2, 0), 89 cm⁻¹ at q = (0, 0, 1) and 89 cm⁻¹ at q = (1/2, 0, 1/2). The softest has 52% of its kinetic energy on Zn, 25% on P and 23% on Ge. Zn moves furthest. Here q is in the reciprocal axes of the conventional cell.", "Branches, with each element's share of their kinetic energy: 12 from 0 to 245 cm⁻¹ (44% Zn, 38% Ge, 18% P); 12 from 306 to 401 cm⁻¹ (82% P, 12% Ge). The gap between them is 61 cm⁻¹ wide, and the frequency of its upper edge is 1.25 times that of its lower edge.", "The mean frequency is 246 cm⁻¹. By element it is 156 for Zn, 198 for Ge and 314 for P. At 298 K the root-mean-square displacement along one axis, averaged over all directions, is 0.093 Å for Zn, 0.078 Å for Ge and 0.080 Å for P.", "The zero-point energy is 45.7 meV per atom, and the vibrational free energy, with it, is 7 meV per atom at 298 K, −103 at 600 K and −306 at 1000 K. At 298 K the entropy is 26.1 and the heat capacity at constant volume 21.8 J/(K·mol of atoms), which is 87% of 3R. These leave out anharmonicity and thermal expansion.", "Along (ζ, 0, 0), ζ = 0: 0 (×3), 102 (×2), 124, 126, 146, 146, 204, 204, 245, 322, 326, 328, 331, 339, 362, 363, 367, 376, 384, 393, 394; ζ = 1/4*: 53, 60, 81, 106, 107, 117, 126, 143, 145, 200, 200, 232, 314, 325, 332, 334, 338, 346, 368, 369, 385, 385, 392, 395; ζ = 1/2*: 88, 96, 99, 102, 118, 129, 133, 140, 156, 185, 191, 211, 306, 323, 326, 340, 341, 351, 367, 369, 385, 389, 392, 393; ζ = 3/4*: 93, 96, 100, 105, 107, 114, 115, 119, 169, 172, 211, 221, 315, 322, 333, 339, 352, 359, 367, 374, 379, 386, 386, 387; ζ = 1: 89 (×2), 91 (×2), 106 (×2), 108 (×2), 166 (×2), 230 (×2), 323 (×2), 338 (×2), 364 (×2), 368 (×2), 376 (×2), 386 (×2).", "Along (ζ, ζ, 0), ζ = 0: as above; ζ = 1/8*: 35, 41, 62, 101, 108, 119, 124, 144, 145, 202, 204, 238, 318, 324, 332, 332, 340, 350, 368, 370, 381, 385, 388, 397; ζ = 1/4*: 63, 79, 97, 101, 108, 118, 126, 130, 142, 202, 208, 226, 313, 323, 334, 334, 342, 347, 368, 370, 382, 384, 389, 396; ζ = 3/8*: 82, 88, 88, 95, 101, 104, 114, 142, 158, 200, 217, 222, 314, 324, 332, 333, 351, 357, 368, 369, 377, 383, 388, 391; ζ = 1/2: 80 (×2), 83 (×2), 95 (×2), 132 (×2), 186 (×2), 223 (×2), 321 (×2), 331 (×2), 362 (×2), 370 (×2), 373 (×2), 388 (×2).", "Along (0, 0, ζ), ζ = 0: 0 (×3), 102 (×2), 124, 126, 146 (×2), 204 (×2), 245, 322, 326, 328 (×2), 357, 362 (×2), 363, 376 (×2), 384, 401; ζ = 1/4*: 25 (×2), 44, 102 (×2), 123, 123, 139 (×2), 209 (×2), 239, 323, 327 (×2), 328, 357, 363 (×2), 365, 376 (×2), 384, 400; ζ = 1/2*: 49 (×2), 87, 102 (×2), 116, 118, 127 (×2), 220 (×2), 222, 325 (×2), 327, 333, 357, 365 (×2), 368, 376 (×2), 383, 397; ζ = 3/4*: 72 (×2), 98 (×2), 108, 108, 114 (×2), 131, 197, 227 (×2), 324 (×2), 333, 338, 358, 367 (×2), 369, 376 (×2), 382, 392; ζ = 1: 89 (×2), 91 (×2), 106 (×2), 108 (×2), 166 (×2), 230 (×2), 323 (×2), 338 (×2), 364 (×2), 368 (×2), 376 (×2), 386 (×2)."]}, "run_times": {"this_calculation": ["r²SCAN single point, 9 runs (8 atoms, 128 k-points): 42 to 79 s each on 4 vCPUs (Intel Xeon), summing to 9.8 min.", "r²SCAN single point, 23 runs (16 atoms, 64 k-points): 13 to 42 s each on 16 vCPUs (Intel Xeon), summing to 7.9 min.", "r²SCAN DFPT permittivity and Born charges with their ground state (8 atoms, 5×5×5 k-mesh, 6×6×6 k-mesh for the field's response in a reduced basis): 2.5 min on 16 vCPUs (Intel Xeon).", "phonopy, phonon spectrum and thermal properties from given force constants (8 atoms): 2 s on 4 vCPUs (Intel Xeon).", "phonopy, phonon dispersion from given force constants (8 atoms): 1 s on 4 vCPUs (Intel Xeon).", "Together these used 3.4 vCPU-hours."]}}